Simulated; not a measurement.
{"formula": "BaTaSe3", "space_group": "P6_3/mmc", "property": "vacancy", "of": {"defect": "Se vacancy", "charge": 0}, "method": {"name": "r²SCAN+rVV10 supercell, relaxed in a fixed cell", "program": "dft", "known_error": "In 25 pure metals the vacancy's energy was 0.3 eV from the measured one on average and up to 1.1 eV off; no alloy or metallic compound was checked, and of magnetic compounds only two oxides, whose O vacancies were 0.3 and 0.9 eV too high."}, "notes": ["It is in a supercell of 60 atoms that repeats every 11.7 Å.", "In the compound the chemical potential of Se is at most its element's, and wherever it is lower, the vacancy costs less by as much.", "The values leave out spin–orbit coupling."], "values": {"formation_energy_with_its_atom_put_in_its_element_eV": 2.78, "the_same_with_no_atom_moved_eV": 3.42, "element_as": "trigonal Se (space group P3_121)", "change_of_net_moment_muB": 0.0}, "structure": {"cell": {"a": 7.178, "c": 5.85}, "sites": [["Ba", "2c", "1/3", "2/3", 0.25], ["Ta", "2a", 0, 0, 0], ["Se", "6h", 0.8265, 0.653, 0.25]], "relaxed_in": "r²SCAN+rVV10", "starting_structure": "a calculated one from the Materials Project"}, "ground_state": {"method": "r²SCAN+rVV10", "program": "dft", "energy_above_hull_meV_per_atom": 0, "magnetic_order": "none"}, "notes_on_the_results": {"notes": ["Relaxing moves the nearest atoms: 2 Ta by 0.29 Å outwards.", "A learned potential (PET-OMat) gave DFT its first guess, and found no other low minimum by pushing the atoms around this vacancy. From the undistorted crystal, DFT reached the same energy."]}, "run_times": {"this_property": ["The learned potential PET-OMat, relaxations of a supercell with a vacancy (59 atoms, 1 defect position): 32 s on 16 vCPUs (AMD EPYC).", "r²SCAN+rVV10 relaxation in a fixed cell, 3 runs (3×3×3 k-mesh): from 92 s (60 atoms, 6 steps) to 2.2 min (59 atoms, 9 steps) on 16 vCPUs (Intel Xeon), summing to 5.4 min.", "r²SCAN+rVV10 single point, 7 runs: from 15 s (10 atoms, 750 k-points) to 5.4 min (59 atoms, 5×5×5 k-mesh) on 16 vCPUs (Intel Xeon), summing to 19 min.", "r²SCAN+rVV10 single point (10 atoms, 162 k-points): 15 s on 4 vCPUs (Intel Xeon).", "Together these used 6.8 vCPU-hours.", "Its runs, timed or not, include those on the perfect crystal, but not any shared ones behind its element's energy."]}}